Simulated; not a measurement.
{"formula": "C12H24MnN6O8", "space_group": "P-1", "property": "refractive index and optical absorption", "method": {"name": "r²SCAN+rVV10 by independent particles, moved to HSE06's gap, without excitons, local fields, phonons or spin–orbit coupling", "program": "dft", "known_error": "We have no test on magnets, and in our tests on 54 other crystals with direct gaps over 1.2 eV, it missed the refractive index measured below the gap by 3% on average."}, "notes": ["The onsets share the error of HSE06's gap. In our tests on eight chalcogenides of divalent manganese, HSE06 missed the measured gap by 0.3 eV on average, and was about 1 eV too narrow in the one oxide.", "Coordinates of k are in the reciprocal axes of the conventional cell.", "The remaining notes are on the crystal's structure and ground state.", "Without a U, the gap in r²SCAN+rVV10 of a compound with moments on an open d shell can be several times too narrow.", "r²SCAN+rVV10 can choose the wrong magnetic order, or give one to a crystal that really has none."], "caution": "Some of these results are doubtful; see the notes after them.", "values": {"refractive_index_at_long_wavelengths": 1.63, "electronic_permittivity": 2.67, "refractive_index_at_589_nm": 1.66, "refractive_index_at_589_nm_by_polarisation": {"at 24° from a": 1.52, "at 11° from b": 1.68, "at 21° from c": 1.78}, "birefringence_at_long_wavelengths": 0.238, "birefringence_at_589_nm": 0.264, "abbe_number": 28, "onset_of_direct_absorption_at_1_per_μm_eV": 3.24, "onset_above_band_gap_eV": 0.19, "onset_of_direct_absorption_at_10_per_μm_eV": 4.83, "direct_absorption_at_589_nm_per_μm": 0, "efficiency_of_an_ideal_solar_cell_0.5_μm_thick_by_direct_absorption_percent": 1.6}, "structure": {"cell": {"a": 6.907, "b": 8.558, "c": 9.054, "alpha": 100.74, "beta": 97.19, "gamma": 117.03}, "sites": [["N", "2i", 0.1004, 0.4894, 0.6643], ["N", "2i", 0.1709, 0.2897, 0.9694], ["N", "2i", 0.2496, 0.6253, 0.9276], ["H", "2i", 0.0439, 0.8543, 0.6581], ["H", "2i", 0.0415, 0.1849, 0.7329], ["H", "2i", 0.016, 0.3743, 0.5736], ["H", "2i", 0.1156, 0.6095, 0.6511], ["H", "2i", 0.2855, 0.8789, 0.648], ["H", "2i", 0.2576, 0.8362, 0.9326], ["H", "2i", 0.3097, 0.425, 0.2037], ["H", "2i", 0.3671, 0.0106, 0.0702], ["H", "2i", 0.3128, 0.136, 0.5553], ["H", "2i", 0.3842, 0.7299, 0.1628], ["H", "2i", 0.3599, 0.3444, 0.5179], ["H", "2i", 0.4166, 0.7085, 0.4588], ["Mn", "1a", 0, 0, 0], ["C", "2i", 0.1193, 0.3064, 0.8299], ["C", "2i", 0.1574, 0.476, 0.8065], ["C", "2i", 0.2688, 0.4409, 0.09], ["C", "2i", 0.3072, 0.6067, 0.0669], ["C", "2i", 0.3348, 0.1396, 0.3254], ["C", "2i", 0.4046, 0.2368, 0.4958], ["O", "2i", 0.1293, 0.8251, 0.5899], ["O", "2i", 0.1537, 0.1195, 0.2472], ["O", "2i", 0.2742, 0.9604, 0.9626], ["O", "2i", 0.451, 0.0788, 0.2676]], "relaxed_in": "r²SCAN+rVV10", "starting_structure": "a measured one from the Crystallography Open Database"}, "ground_state": {"method": "r²SCAN+rVV10", "program": "dft", "energy_above_hull_meV_per_atom": 132, "magnetic_order": "ferromagnetic", "kind_of_order_is_decided_in_this_method": false}, "notes_on_the_results": {"notes": ["Every transition is moved up by 1.74 eV, which makes the least direct gap 3.23 eV, as in HSE06. The band gap in HSE06 is 3.04 eV, and without a phonon or the flip of a spin nothing is absorbed between the two.", "The transition across r²SCAN+rVV10's least direct gap, at a point near k = (0.39, −0.61, 0.46), is weak: its Kane energy 2|p|²/m is 0.02 eV, as a mean over polarisations. The first transition at that point whose mean Kane energy is 1 eV or more lies 1.76 eV higher.", "Some polarisation reaches 1 per μm at 3.23 eV, but from 3.91 to 4.56 eV none does, and only at 4.90 eV do they all. The first polarisation lies at 48° from b and the last at 22° from a, 89° apart. In between, the strongest absorption falls back to 0.00 per μm, at 4.06 eV.", "Up to 10 eV, the mean ε₂, smoothed by 0.1 eV, has peaks of 3.0 at 5.0 eV, 3.5 at 6.3 eV, 1.3 at 7.4 eV and 3.4 at 8.7 eV.", "Sunlight (AM1.5G) offers 1.6 mA/cm² above the band gap of 3.04 eV, of which a film 500 nm thick on a mirror, with no reflection at its front, absorbs 0.6 by direct transitions. With only the radiative loss of a perfect absorber with that gap, a film's efficiency would be 1.6%. That is as uncertain as the absorption near the edge.", "The shift exceeds the gap that it corrects, so the strength of the absorption near the edge is uncertain. Where that absorption is strong, the index is uncertain too, even at long wavelengths. In a magnet one shift for all transitions is crude, and those within an ion's own shell, which colour many such crystals, are missing.", "A weaker band lies below the main absorption, and the onset at 1 per μm may be either's.", "The remaining notes are on the crystal's structure and ground state.", "Its volume ends 8% smaller than in the measured structure from which it began. The calculation leaves out thermal and zero-point expansion.", "The magnetic order is undecided, since the lowest states are too close to rank with confidence.", "The gap depends on the order: in r²SCAN+rVV10 and on the same k-points, another state, with opposed spins and no net moment, has a gap that is 0.17 eV wider."]}, "run_times": {"this_property": ["HSE06 single point with band energies (51 atoms, 18 k-points, bands at 8 k-points, spin-polarised): 58 s on 16 vCPUs (AMD EPYC).", "r²SCAN+rVV10 single point with independent-particle optics (51 atoms, 120 k-points, 206 bands, k·p interpolation between the k-points, spin-polarised): 1.9 min on 16 vCPUs (AMD EPYC).", "r²SCAN+rVV10 single point with independent-particle optics (51 atoms, 120 k-points, 1 k-point for the optics, 66 empty bands, spin-polarised): 1.7 min on 16 vCPUs (AMD EPYC).", "Together these used 73 vCPU-minutes."]}}